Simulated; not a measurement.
{"formula": "KHgMnCl5", "space_group": "C2/c", "property": "altermagnetism and spin splitting", "method": {"name": "r²SCAN+U+rVV10 (U = 1.7 eV on Mn)", "program": "dft", "known_error": "Its classing of a given order agreed with a second analysis for all 137 antiferromagnets in our tests, so it is as sure as the calculated order and structure."}, "notes": ["In the calculated order, spins are opposed in all of the Mn–Mn pairs at 5.28 Å and in none at 6.30 Å. The real crystal's pattern can be another.", "The values leave out spin–orbit coupling.", "The remaining notes are on the crystal's structure and ground state.", "In our tests on five chlorides and bromides, the gap in r²SCAN with a U was up to 1.5 eV too narrow.", "r²SCAN+U+rVV10 can choose the wrong magnetic order, or give one to a crystal that really has none."], "values": {"is_altermagnet": false, "largest_spin_moment_within_a_sphere_μB": 4.32}, "structure": {"cell": {"a": 8.718, "b": 11.974, "c": 9.06, "beta": 111.17}, "sites": [["K", "4e", 0, 0.3537, 0.25], ["Hg", "4a", 0, 0, 0], ["Mn", "4e", 0, 0.6825, 0.25], ["Cl", "4e", 0, 0.0899, 0.25], ["Cl", "8f", 0.1303, 0.2053, 0.6169], ["Cl", "8f", 0.1769, 0.4327, 0.9544]], "relaxed_in": "r²SCAN+U+rVV10 (U = 1.7 eV on Mn)", "starting_structure": "a calculated one from the Alexandria database"}, "ground_state": {"method": "r²SCAN+U+rVV10", "program": "dft", "energy_above_hull_meV_per_atom": 59, "magnetic_order": "antiferromagnetic"}, "notes_on_the_results": {"notes": ["It isn't an altermagnet, since a translation takes one spin's atoms to the other's, which makes the two spins' bands the same at every k-point. None of the orders that were searched is one."]}}